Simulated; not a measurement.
{"formula": "FePtO2", "space_group": "R-3m", "property": "magnetic ground state among collinear orders", "method": {"name": "r²SCAN+U (U = 2.5 eV on Fe)", "program": "dft", "known_error": "On oxides and halides with a U in our tests, it told rightly whether a magnet has a net moment or is an antiferromagnet in 158 of 184, missed measured ordered moments by 0.3 μB on average, and gave an order to 10 of 11 that really have none. Its competing phases and elements may have used any of our builds. Put on one zero, their energies agreed within 0.13 meV per atom in nine of ten, but about one magnetic run in fifty ended in another state."}, "notes": ["The moments are spins alone, and a site's is that within a sphere whose radius is about 0.4 of its atom's shortest bond.", "The values with spin–orbit coupling rest on a further run, with no atom moved and the spins started along c. All the others leave it out."], "caution": "Some of these results are doubtful; see the notes after them.", "values": {"magnetic_order": "antiferromagnetic", "kind_of_order_is_decided_in_this_method": true, "net_moment_μB_per_formula_unit": 0.0, "site_moments_μB": {"Fe": [3.92, -3.92], "O": [0.09, -0.09]}, "with_spin_orbit": {"sizes_of_spin_moments_μB": {"Fe": 3.92}}, "without_it_on_the_same_k_points": {"sizes_of_spin_moments_μB": {"Fe": 3.92}}, "list_of_orders": [{"order": "the ground state's order (spins opposed in 2/3 of the Fe–Fe pairs at 2.95 Å, 1/3 at 5.12 Å and 2/3 at 6.38 Å)", "energy_meV_per_magnetic_atom": -29}, {"order": "spins opposed in none of the Fe–Fe pairs at 2.95 Å, none at 5.12 Å and all at 6.38 Å", "energy_meV_per_magnetic_atom": -23}, {"order": "spins opposed in 2/3 of the Fe–Fe pairs at 2.95 Å, 2/3 at 5.12 Å and 2/3 at 6.38 Å", "energy_meV_per_magnetic_atom": -21}, {"order": "spins opposed in 2/3 of the Fe–Fe pairs at 2.95 Å, 1/3 at 5.12 Å and 1/3 at 6.38 Å", "energy_meV_per_magnetic_atom": -18.7}, {"order": "parallel spins", "energy_meV_per_magnetic_atom": 0}]}, "structure": {"cell": {"a": 2.959, "c": 18.379}, "sites": [["Fe", "3a", 0, 0, 0], ["Pt", "3b", 0, 0, 0.5], ["O", "6c", 0, 0, 0.3907]], "relaxed_in": "r²SCAN+U (U = 2.5 eV on Fe)", "starting_structure": "a calculated one from the Open Quantum Materials Database"}, "ground_state": {"method": "r²SCAN+U", "program": "dft", "energy_above_hull_meV_per_atom": 72}, "notes_on_the_results": {"notes": ["By their coarse meshes of k-points, the list's energies can be several meV off.", "Spins are opposed in 2/3 of the Fe–Fe pairs at 2.96 Å.", "This is the lowest state found from 13 collinear starts. The list's distances and energies, per Fe, are from rougher runs with fewer k-points, on the structure relaxed from parallel spins. With the two compared states relaxed and with the full k-points, this state lies 32 meV per Fe below parallel spins. The list leaves out further states, from −10.2 up.", "In its magnetic order, a distortion strains the crystal by up to 0.3% and shifts atoms by up to 0.01 Å, which is averaged out in the structure that is given.", "The electrons with a U may settle in several states, and this is the lowest that a search found in this cell.", "The crystal comes out as a metal with its U, which suits insulators: a U favours moments, and an order of charges or orbitals that would open a gap can be missed."]}}